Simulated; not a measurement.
{"formula": "Y2Mn2Ge2C", "space_group": "C2/m", "property": "magnetic ground state among collinear orders", "method": {"name": "r²SCAN", "program": "dft", "known_error": "On metals of V to Ni other than oxides and halides in our tests, it told rightly whether a magnet has a net moment or is an antiferromagnet in 82 of 96, made strong magnets' net moments 14% too large on average, and gave moments to 13 of 22 that have no magnetic order. Its competing phases and elements may have used one too. Put on one zero, their energies agreed within 0.13 meV per atom in nine of ten, but about one magnetic run in fifty ended in another state."}, "notes": ["The moments are spins alone, and a site's is that within a sphere whose radius is about 0.4 of its atom's shortest bond.", "Plain r²SCAN's moments in the antiferromagnetic metals that we tested were about right where the measured ones are large, but 1 to 2 μB too high where those are about 2 μB or less. Plain r²SCAN also gives moments, small or large, to many metals that have no magnetic order."], "caution": "Some of these results are doubtful; see the notes after them.", "structure": {"cell": {"a": 10.975, "b": 3.895, "c": 7.062, "beta": 126.83}, "sites": [["Y", "4i", 0.4358, 0, 0.7146], ["Mn", "4i", 0.1995, 0, 0.0812], ["Ge", "4i", 0.1455, 0, 0.6744], ["C", "2a", 0, 0, 0]], "relaxed_in": "r²SCAN", "starting_structure": "a calculated one from the Open Quantum Materials Database"}, "values": {"magnetic_order": "antiferromagnetic", "kind_of_order_is_decided_in_this_method": true, "net_moment_μB_per_formula_unit": 0.0, "site_moments_μB": {"Mn": [2.7, -2.7]}, "list_of_orders": [{"order": "the ground state's order (spins opposed in all of the Mn–Mn pairs at 2.80 Å, all at 3.80 Å and all at 5.63 Å)", "energy_meV_per_magnetic_atom": -264}, {"order": "spins opposed in all of the Mn–Mn pairs at 2.80 Å, none at 3.80 Å and none at 5.63 Å", "energy_meV_per_magnetic_atom": -113}, {"order": "spins opposed in none of the Mn–Mn pairs at 2.80 Å, all at 3.80 Å and none at 5.63 Å", "energy_meV_per_magnetic_atom": -112}, {"order": "spins opposed in none of the Mn–Mn pairs at 2.80 Å, none at 3.80 Å and all at 5.63 Å", "energy_meV_per_magnetic_atom": -60}, {"order": "parallel spins", "energy_meV_per_magnetic_atom": 0}]}, "ground_state": {"method": "r²SCAN", "program": "dft", "energy_above_hull_meV_per_atom": 0}, "notes_on_the_results": {"notes": ["By their coarse meshes of k-points, the list's energies can be several meV off.", "Spins are opposed in all of the Mn–Mn pairs at 2.80 Å and in all at 3.80 Å. The spins form alternating (1 0 −1) layers, 1.7 to 1.9 Å apart.", "This is the lowest state found from 25 collinear starts. The list's distances and energies, per Mn, are from rougher runs with fewer k-points, on one structure close to the final one. With the two compared states relaxed and with the full k-points, this state lies 222 meV per Mn below parallel spins. The list leaves out further states, from +10.7 up."]}}